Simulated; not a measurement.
{"formula": "Y2CrZnAs2O2", "space_group": "P-4m2", "property": "relaxed structure and formation energy", "method": {"name": "r²SCAN", "program": "dft", "known_error": "On magnetic metals in our tests, it missed measured formation enthalpies by 0.08 eV per atom and volumes by 2% on average. Its competing phases and elements may have used any of our builds. Put on one zero, their energies agreed within 0.13 meV per atom in nine of ten, but about one magnetic run in fifty ended in another state."}, "notes": ["A learned potential took the relaxation's first steps, and DFT finished it. No distortion of lower symmetry was looked for, except any that an order of spins or orbitals brings, so the crystal may be unstable against one.", "The hull is built from a list of measured and predicted phases of these elements, in the same method. Most of those were relaxed by a learned potential and then loosely by DFT, which in a few left the potential's cell as it was.", "In our tests the cohesive energies of 22 transition metals missed by 0.4 eV per atom on average, and a compound carries its elements' errors in proportion.", "The states at the Fermi level are averaged over about 0.1 eV.", "A label such as O1 counts that element's sites, in the structure's order.", "Our list of phases has no other structure of this formula, so none was compared.", "r²SCAN can give a metal moments that are too large, or that the real one lacks, and can choose the wrong order."], "caution": "Some of these results are doubtful; see the notes after them.", "structure": {"cell": {"a": 3.936, "c": 8.897}, "sites": [["Y", "2g", 0, 0.5, 0.3785], ["Cr", "1a", 0, 0, 0], ["Zn", "1b", 0.5, 0.5, 0], ["As", "2g", 0, 0.5, 0.8193], ["O", "1c", 0.5, 0.5, 0.5], ["O", "1d", 0, 0, 0.5]], "relaxed_in": "r²SCAN", "before_relaxation": {"source": "a calculated one from the Open Quantum Materials Database", "space_group": "P-4m2", "cell": {"a": 3.974, "c": 8.883}, "sites": [["Y", "2g", 0, 0.5, 0.3782], ["Cr", "1a", 0, 0, 0], ["Zn", "1b", 0.5, 0.5, 0], ["As", "2g", 0, 0.5, 0.8141], ["O", "1c", 0.5, 0.5, 0.5], ["O", "1d", 0, 0, 0.5]]}}, "values": {"formation_energy_eV_per_atom": -2.009, "energy_above_hull_meV_per_atom": 43, "cohesive_energy_eV_per_atom": 5.09, "band_gap_eV": 0.0, "states_at_fermi_level_per_eV_per_atom": 0.17, "unenhanced_sommerfeld_coefficient_mJ_per_K2_per_mol_of_atoms": 0.41, "density_g_per_cm3": 5.75, "volume_Å3_per_atom": 17.23, "magnetic_order": "ferromagnetic", "kind_of_order_is_decided_in_this_method": false, "net_moment_μB_per_formula_unit": 4.0, "dimensions_of_bonding": 3, "is_polar": false, "nearest_neighbours_Å": {"Y–O": 2.25, "Cr–As": 2.54, "Zn–As": 2.54}, "neighbours": {"Y": "4 O at 2.25 Å and 4 As at 3.29 Å [1 more As at 3.92 Å]", "Cr": "4 As at 2.54 Å and 4 Zn at 2.78 Å [CrAs₄ tetrahedron, angles 102 to 114°]", "Zn": "4 As at 2.54 Å and 4 Cr at 2.78 Å [ZnAs₄ tetrahedron, angles 102 to 114°]", "As": "2 Cr at 2.54 Å, 2 Zn at 2.54 Å and 4 Y at 3.29 Å", "O1": "4 Y at 2.25 Å", "O2": "4 Y at 2.25 Å"}, "shortest_distances_of_other_pairs_Å": {"Y–Y": 3.52, "Y–Cr": 3.9, "Y–Zn": 3.9, "Cr–Cr": 3.94, "Zn–Zn": 3.94}, "lowest_mixture_of_other_formulas": [{"formula": "YZnAsO", "space_group": "P4/nmm", "share_of_atoms": 0.357, "formation_energy_eV_per_atom": -2.036, "structure_is_from": "the Materials Project"}, {"formula": "Y2O3", "space_group": "Ia-3", "share_of_atoms": 0.268, "formation_energy_eV_per_atom": -3.871, "structure_is_from": "the Materials Project"}, {"formula": "CrAs", "space_group": "P6_3/mmc", "share_of_atoms": 0.214, "formation_energy_eV_per_atom": -0.404, "structure_is_from": "the Materials Project"}, {"formula": "YAs", "space_group": "Fm-3m", "share_of_atoms": 0.107, "formation_energy_eV_per_atom": -1.816, "structure_is_from": "the Materials Project"}, {"formula": "CrZn2", "space_group": "P6_3/mmc", "share_of_atoms": 0.054, "formation_energy_eV_per_atom": -0.114, "structure_is_by_analogy": true}], "energy_above_that_mixture_meV_per_atom": 43}, "notes_on_the_results": {"notes": ["Through its 4 As and 4 O, Y shares faces with 4 Y, edges with 4 Y, 2 Cr and 2 Zn, and corners with 4 Y, 4 Cr and 4 Zn. Through its 4 As, Cr shares edges with 4 Y and 4 Zn, and corners with 8 Y and 4 Cr (Cr–As–Cr 102°). Through its 4 As, Zn shares edges with 4 Y and 4 Cr, and corners with 8 Y and 4 Zn (Zn–As–Zn 102°).", "The formation energy is relative to hcp Y (ferromagnetic in r²SCAN, unlike the real metal; the moments lower that metal by about 40 meV per Y atom), antiferromagnetic bcc Cr, hcp Zn, black As (not its usual form) and O₂ molecules.", "The magnetic order is undecided, since the lowest states are too close to rank with confidence."]}, "run_times": {"relaxation_and_ground_state": ["The learned potential PET-OMat, first guess at the structure, which DFT may not use (8 atoms): 7 s on 4 vCPUs (Intel Xeon).", "r²SCAN single point, 9 runs (spin-polarised): from 11 s (8 atoms, 64 k-points) to 34 s (8 atoms, 648 k-points) on 4 vCPUs (AMD EPYC), summing to 3.2 min.", "r²SCAN single point, 8 runs (spin-polarised): from 14 s (16 atoms, 196 k-points, light settings) to 1.9 min (32 atoms, 256 k-points) on 16 vCPUs (AMD EPYC), summing to 4.8 min.", "r²SCAN relaxation, 3 runs (spin-polarised): from 16 s (8 atoms, 294 k-points, 6 steps) to 1.7 min (32 atoms, 80 k-points, 7 steps) on 16 vCPUs (AMD EPYC), summing to 2.6 min.", "r²SCAN single point with band energies, 2 runs (8 atoms, 1,024 k-points, spin-polarised): 18 s (bands at 16 k-points) and 28 s (bands at 160 k-points) on 16 vCPUs (AMD EPYC).", "Together these used 2.4 vCPU-hours."]}}